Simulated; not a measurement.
{"formula": "CaLa2Ag9", "space_group": "R-3m", "property": "optical response and colour of a metal", "method": {"name": "r²SCAN", "program": "dft", "known_error": "In our tests on 21 metals, its reflectance near 633 nm missed the measured one by 4 percentage points in the median, but by 19 to 28 in copper, TiN and AuAl₂, and in an earlier test by 38 in VN."}, "notes": ["The spectrum is that of independent particles, without local fields or spin–orbit coupling. The free electrons' damping isn't calculated, but taken as 0.1 eV. The transitions between bands are smeared by 0.1 eV, and their lifetimes, which would smooth peaks and dips, are left out.", "A reflectance is a flat surface's at normal incidence, and the colour is that of its mirror reflection in daylight. They and ε are means over polarisations. The film is free-standing and has that mean ε, and the sunlight is AM1.5G. The sphere is far smaller than the wavelength, and a value for a range is a mean over photon energy.", "r²SCAN puts the filled d bands of Ag too high, so any transitions from them begin too low, in a true metal by some tenths of an eV. r²SCAN misplaces the f levels of La, so the transitions from or to them are unreliable.", "The lowest plasmon is taken as the first energy at which ε₁ rises through zero with an ε₂ under 2, or under 5 if that zero is sharp. The strongest peak of energy loss can lie far higher. Over 8 eV ε₁ often grazes zero, so the plasmon can be many eV wide, and another zero could have counted. Its energy hasn't been tested against measurement."], "structure": {"cell": {"a": 5.68, "c": 28.145}, "sites": [["Ca", "3a", 0, 0, 0], ["La", "6c", 0, 0, 0.1436], ["Ag", "3b", 0, 0, 0.5], ["Ag", "6c", 0, 0, 0.3327], ["Ag", "18h", 0.1665, 0.8335, 0.2511]], "relaxed_in": "r²SCAN", "starting_structure": "a calculated one from the Alexandria database"}, "values": {"unscreened_plasma_energy_of_free_electrons_eV": 3.2, "least_unscreened_plasma_energy_over_polarisations_eV": 2.65, "polarisation_of_plasmon_and_onset": "across c", "lowest_plasmon_eV": 9.0, "interband_onset_eV": null, "reflectance_percent": {"450 nm": 60, "550 nm": 70, "633 nm": 72, "650 nm": 73}, "permittivity_at_633_nm": {"ε1": -13, "ε2": 13}, "interband_ε2": {"0.5 eV": 111, "0.75 eV": 68, "1 eV": 44, "1.25 eV": 36, "1.5 eV": 24, "2 eV": 12, "3 eV": 4.9, "5 eV": 5.2}, "plasmonic_quality_−ε1/ε2_at_633_nm": 1.0, "colour_CIELAB": {"L*": 87, "a*": -2, "b*": 7, "C*": 8}, "sunlight_absorbed_by_an_opaque_piece_percent": 29, "daylight_through_a_10_nm_film_percent": 35, "width_of_hyperbolic_range_eV": 0.0, "absorption_of_a_small_sphere_in_water_um2_per_um3": {"400 to 700 nm": 30, "700 to 1350 nm": 3.6}, "mean_interband_ε2_from_800_to_2500_nm": 51}, "ground_state": {"method": "r²SCAN", "program": "dft", "energy_above_hull_meV_per_atom": 75, "magnetic_order": "none"}, "notes_on_the_results": {"notes": ["The free electrons' plasma energy is 3.20 eV (3.4 across c and 2.7 along c). The plasmon is given for light polarised across c, where the crystal conducts best. That polarisation's ε₁ first rises through zero at 4.07 eV, but with an ε₂ of 4.2 that is too damped to count as a plasmon. With such a loss a zero counts only if its width is under a fifth of its energy, and this one's width is 1.47 eV. The lowest zero that is sharp, or has little loss, is the plasmon at 9.00 eV.", "Up to 8 eV, the mean ε₂ of the transitions between bands has a local peak of 6.4 at 4.7 eV. For light polarised across c, the ε₂ of the transitions between bands is already over 1 at 0.3 eV, the lowest energy that is looked at, so no onset is given. A clear window, in which it stays under 1 just above the plasmon, is looked for only where the plasmon lies under 5 eV.", "At 633 nm, depending on the polarisation, it reflects 74% across c and 68% along c, a contrast of 7 points by the unrounded values.", "Between 0.5 and 5 eV, a small sphere of it in water absorbs with its most prominent peak at 3.24 eV, where its cross-section for each volume is 95 μm² per μm³ and ε is −3.0 + 2.9i for the polarisation that absorbs most. The sphere's plasmon needs ε₁ near −3.5 and a small ε₂.", "From 3.68 eV to 3.81 eV, ε₁ is negative for one polarisation and positive for another, and that is the widest of several such stretches. But to count as hyperbolic it has to be larger in size than ε₂ in both, and no such range is 0.05 eV wide. Within that stretch it comes nearest at 3.76 eV, where ε is −0.53 + 5.0i across c and 0.13 + 4.8i along c."]}, "run_times": {"this_property": ["r²SCAN single point with independent-particle optics (12 atoms, 256 k-points, 207 bands, k·p interpolation between the k-points): 3.1 min on 4 vCPUs (Intel Xeon)."]}}